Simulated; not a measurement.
{"material": "amorphous SiO₂/largely crystalline HfO₂ with an oxide layer of 75% Al and 25% Te", "family": "dipole layers between amorphous silica and largely crystalline hafnia", "design": {"dopant": "Al", "codopant": "Te", "share": 25}, "added_cations_1e14_per_cm2": {"Al": 5.44, "Te": 1.81}, "method": "Learned potentials made this structure. NEP89 quenched the two films, and PET-MAD relaxed them, and then, with every mass set to 25 u, melted the middle of the stack at 5000 K, held it at 3200 K for 4.5 ps, cooled it to 1400 K in 9 ps and then to 100 K, and relaxed it. r²SCAN at 500 eV (PAW, Γ point, dipole correction) then relaxed it for up to 12 steps, towards 0.12 eV/Å. Atoms tagged 0 stayed where the potentials put them, and those tagged 2 moved as one body. The undoped stacks' and crystalline oxides' values were calculated beforehand in the DFT code, with the same PAW files. A threshold shift is the vacuum step of a blank, which is the same stack with a layer of HfO₂, less this stack's.", "check_against_measurements": "This method missed its check: for six elements, differences between mean shifts were 0.32 V off, where 0.25 was allowed and predicting no change gives 0.44. That supports a large change's direction, and not its size. The other quantities are unchecked. Measured with Al alone, in other stacks: +40 mV for each 10¹⁴/cm² (Suarez-Segovia et al., IEEE Electron Device Letters), and +0.12 V for 0.56 nm of its oxide (Zheng et al., IEEE Transactions on Electron Devices, 2022). No measured shift was compared for Te.", "limits": "There is no silicon channel, gate metal or fixed charge, and the layer was put at the interface by hand. The potentials have no explicit long-range electrostatics. PET-MAD's energies favour large dipoles more than r²SCAN's do, so it probably exaggerates differences between layers. The slab's free faces can set its gap. The melt's height is fixed by an assumed volume for each oxide, which the added thickness mostly repeats.", "note": "This is one small glass. Its step scatters from glass to glass by 0.6 to 1.2 V, depending on the layer, so only the mean of many is a prediction. A state's shares are as the DFT code divides it among the atoms, and another division would give other shares.", "zero_of_the_shifts": "The blank only adds HfO₂ to HfO₂, which should shift nothing, yet its vacuum step lies 0.26 ± 0.05 V from that of the stack with no layer, for an unknown cause. So the zero of these shifts is unsure by about that much, and those from the blank were mostly more negative than the measured ones. This layer's mean shift is negative from the blank and positive from the stack with no layer, so the calculation doesn't show which way it moves a threshold.", "threshold_shift_of_all_cells_V": {"mean": -0.056, "standard_error": 0.079, "cells": 127, "mean_from_the_stack_with_no_layer": 0.21}, "r2SCAN": {"vacuum_step_hafnia_less_silica_eV": -1.787, "slab_gap_eV": 4.102, "highest_filled_state_shares": {"O": 0.95, "Si": 0.02, "Hf": 0.0, "Al": 0.02, "Te": 0.0}, "lowest_empty_state_shares": {"O": 0.39, "Si": 0.01, "Hf": 0.59, "Al": 0.0, "Te": 0.0}, "threshold_shift_V": 0.237, "largest_force_left_eV_per_angstrom": 0.118, "dopants": {"Al": {"effective_coordination_number": 4.0, "oxygen_bond_angstrom": 1.782, "share_of_its_oxygens_on_Si": 0.58, "share_of_its_oxygens_on_Hf": 0.5}, "Te": {"effective_coordination_number": 3.02, "oxygen_bond_angstrom": 1.897, "share_of_its_oxygens_on_Si": 0.33, "share_of_its_oxygens_on_Hf": 0.67}}, "Si_O_Si_bridges": 36, "oxygens_on_one_Si": 25, "O_O_bonds": 0}, "structure_from_the_learned_potentials": {"cell_angstrom": [10.5, 10.5, 29.0], "elements": "O O Si O O O O O O O Si O O O Si Si O O Si Si O O Si Si O O Si O Si Si O Si Si Si Si Si O Si Si O Si O Si O O O O O Si O O O O O O Si O O O O O O O Si O O Si O O O O O Hf O O Hf O O O O O Hf Hf Hf O Hf O O O O Hf O O O Hf O O Hf Hf O O O O O O O Hf O O O Hf Hf Hf O O O O O O O O Hf O O O Hf Hf Hf O Hf O Hf O O Hf O O O O Hf Hf Hf O O O O O Al O Te O O Al Al O O Al O Al O Te Al O O O", "tags": "010111010010110100001001011111000111000000000101000011110111110111111000211212212211112222212211112211211212211121122121221121121222211211221221111111111111111111111", "positions_angstrom": [[8.918, 8.432, 8.418], [0.704, 7.022, 15.855], [9.775, 1.052, 7.184], [6.539, 9.15, 10.144], [0.482, 7.427, 9.941], [2.991, 0.336, 12.292], [4.837, 8.443, 8.016], [5.268, 0.706, 11.035], [6.283, 1.078, 8.632], [0.777, 1.049, 6.597], [0.94, 1.185, 15.722], [5.702, 6.305, 5.588], [1.055, 7.688, 12.881], [4.945, 6.765, 10.027], [7.134, 6.383, 6.46], [6.654, 10.233, 16.015], [3.78, 4.45, 5.333], [2.109, 9.531, 5.472], [1.842, 8.138, 6.314], [5.511, 2.351, 7.986], [6.866, 7.821, 18.01], [2.535, 3.349, 7.286], [4.111, 5.93, 5.984], [8.774, 4.95, 10.39], [6.579, 3.515, 7.764], [9.741, 1.152, 15.958], [0.476, 1.514, 9.889], [10.26, 5.111, 11.056], [8.187, 8.027, 17.039], [9.335, 7.84, 9.884], [4.159, 5.885, 7.607], [8.142, 3.76, 7.486], [2.794, 3.078, 8.856], [8.838, 1.124, 14.483], [1.079, 4.123, 10.978], [10.215, 6.096, 16.695], [8.94, 2.442, 6.885], [2.239, 0.499, 6.17], [9.228, 8.556, 6.828], [8.087, 7.658, 6.058], [5.133, 6.892, 8.451], [8.111, 5.044, 6.46], [3.501, 2.99, 6.022], [4.367, 2.756, 9.055], [4.866, 2.257, 6.512], [0.39, 0.599, 11.292], [2.849, 6.98, 5.665], [7.727, 4.438, 11.549], [3.508, 9.333, 8.345], [3.264, 0.193, 7.451], [6.653, 6.576, 8.002], [2.259, 8.384, 7.882], [9.192, 8.825, 11.107], [8.651, 6.541, 16.532], [6.444, 6.626, 12.331], [4.098, 10.147, 11.373], [0.204, 7.961, 6.37], [2.108, 4.262, 9.68], [7.927, 0.809, 10.806], [3.302, 8.15, 14.988], [1.524, 10.308, 16.285], [7.574, 8.906, 15.81], [8.663, 4.085, 8.996], [6.568, 0.288, 10.112], [3.411, 9.657, 9.929], [8.432, 6.511, 10.08], [6.54, 5.013, 12.505], [1.99, 1.702, 9.35], [2.031, 5.449, 11.749], [9.102, 10.183, 6.575], [2.8, 1.732, 5.24], [9.939, 0.973, 8.804], [10.351, 8.111, 23.334], [6.3, 5.069, 17.836], [3.913, 6.301, 13.317], [6.85, 2.864, 23.336], [8.633, 0.073, 19.908], [1.604, 4.157, 23.708], [3.351, 1.388, 21.947], [10.357, 4.543, 16.214], [10.349, 9.363, 21.75], [3.351, 2.862, 23.334], [3.328, 9.394, 19.607], [10.283, 4.353, 19.674], [5.068, 2.589, 17.249], [8.818, 4.317, 14.742], [8.601, 1.718, 23.76], [3.351, 6.639, 21.949], [6.852, 6.638, 21.948], [8.599, 9.407, 23.708], [8.601, 5.526, 22.236], [1.8, 5.06, 14.389], [10.352, 6.641, 21.945], [1.6, 1.716, 23.759], [10.245, 9.128, 19.666], [1.551, 10.393, 20.089], [8.631, 8.02, 20.155], [2.251, 4.265, 16.138], [3.351, 8.113, 23.336], [5.1, 1.716, 23.76], [5.257, 0.249, 20.041], [0.108, 5.969, 18.277], [10.35, 1.39, 21.948], [3.82, 0.201, 18.059], [1.102, 1.319, 14.144], [5.101, 6.966, 23.76], [5.06, 6.727, 18.286], [6.85, 9.362, 21.752], [10.35, 4.113, 21.754], [3.94, 3.845, 15.048], [7.054, 9.131, 19.73], [3.374, 4.413, 13.085], [6.852, 8.111, 23.335], [5.163, 5.471, 20.007], [9.682, 5.748, 13.846], [5.097, 4.157, 23.709], [8.597, 4.158, 23.71], [1.932, 3.097, 12.147], [6.851, 1.389, 21.948], [3.547, 8.109, 17.814], [8.603, 6.966, 23.76], [5.101, 0.276, 22.235], [9.381, 8.822, 17.766], [7.757, 3.336, 16.441], [3.35, 4.112, 21.75], [8.318, 1.887, 17.696], [6.715, 4.269, 19.649], [1.6, 0.277, 22.233], [6.858, 2.368, 19.04], [5.1, 5.527, 22.236], [5.1, 9.406, 23.709], [8.599, 0.278, 22.235], [6.85, 4.111, 21.752], [5.12, 8.149, 19.766], [3.318, 9.538, 16.421], [1.599, 9.407, 23.706], [5.133, 10.017, 15.647], [1.546, 5.207, 20.128], [3.351, 9.361, 21.751], [10.351, 2.862, 23.336], [5.76, 4.07, 16.155], [1.6, 5.527, 22.236], [1.6, 6.966, 23.76], [6.865, 4.69, 14.184], [9.759, 2.747, 18.679], [7.355, 0.948, 15.2], [2.85, 5.456, 17.685], [5.308, 1.212, 18.438], [6.786, 0.23, 17.624], [4.928, 7.414, 14.401], [0.044, 2.914, 10.484], [9.037, 2.599, 13.877], [9.152, 10.431, 11.666], [5.845, 7.821, 11.108], [1.605, 2.449, 16.484], [9.1, 10.5, 13.415], [1.808, 6.361, 18.817], [1.587, 7.982, 19.438], [0.728, 6.491, 14.139], [5.102, 6.228, 16.022], [1.878, 7.343, 11.242], [1.607, 1.314, 12.502], [8.501, 5.11, 20.035], [4.671, 8.78, 12.087], [5.169, 4.167, 12.309]]}, "structure_after_r2SCAN": {"cell_angstrom": [10.5, 10.5, 29.0], "elements": "O O Si O O O O O O O Si O O O Si Si O O Si Si O O Si Si O O Si O Si Si O Si Si Si Si Si O Si Si O Si O Si O O O O O Si O O O O O O Si O O O O O O O Si O O Si O O O O O Hf O O Hf O O O O O Hf Hf Hf O Hf O O O O Hf O O O Hf O O Hf Hf O O O O O O O Hf O O O Hf Hf Hf O O O O O O O O Hf O O O Hf Hf Hf O Hf O Hf O O Hf O O O O Hf Hf Hf O O O O O Al O Te O O Al Al O O Al O Al O Te Al O O O", "tags": "010111010010110100001001011111000111000000000101000011110111110111111000211212212211112222212211112211211212211121122121221121121222211211221221111111111111111111111", "positions_angstrom": [[8.918, 8.432, 8.418], [0.438, 7.57, 15.479], [9.775, 1.052, 7.184], [6.521, 9.234, 10.136], [0.407, 7.406, 9.843], [2.95, 0.536, 12.234], [4.837, 8.443, 8.016], [5.266, 0.816, 11.026], [6.283, 1.078, 8.632], [0.777, 1.049, 6.597], [0.669, 1.577, 15.697], [5.702, 6.305, 5.588], [0.961, 7.923, 12.62], [4.909, 6.815, 10.024], [7.134, 6.383, 6.46], [6.319, 10.86, 15.696], [3.78, 4.45, 5.333], [2.109, 9.531, 5.472], [1.842, 8.138, 6.314], [5.511, 2.351, 7.986], [6.587, 8.452, 17.731], [2.535, 3.349, 7.286], [4.111, 5.93, 5.984], [8.68, 5.001, 10.365], [6.579, 3.515, 7.764], [9.474, 1.587, 15.833], [0.474, 1.547, 9.868], [10.148, 5.115, 11.069], [7.888, 8.658, 16.731], [9.294, 7.88, 9.889], [4.159, 5.885, 7.607], [8.142, 3.76, 7.486], [2.794, 3.078, 8.856], [8.649, 1.508, 14.316], [1.008, 4.2, 10.906], [9.934, 6.74, 16.388], [8.94, 2.442, 6.885], [2.239, 0.499, 6.17], [9.228, 8.556, 6.828], [8.087, 7.658, 6.058], [5.133, 6.892, 8.451], [8.111, 5.044, 6.46], [3.501, 2.99, 6.022], [4.367, 2.756, 9.055], [4.866, 2.257, 6.512], [0.368, 0.696, 11.303], [2.849, 6.98, 5.665], [7.556, 4.553, 11.474], [3.508, 9.333, 8.345], [3.264, 0.193, 7.451], [6.653, 6.576, 8.002], [2.259, 8.384, 7.882], [9.201, 8.914, 11.083], [8.374, 7.191, 16.225], [6.372, 6.831, 12.284], [4.04, 10.323, 11.325], [0.204, 7.961, 6.37], [2.102, 4.282, 9.651], [7.914, 0.889, 10.799], [3.08, 8.674, 14.66], [1.183, 10.75, 16.44], [7.206, 9.505, 15.524], [8.663, 4.085, 8.996], [6.564, 0.363, 10.114], [3.396, 9.744, 9.905], [8.368, 6.571, 10.084], [6.403, 5.217, 12.412], [2.0, 1.707, 9.36], [1.918, 5.621, 11.585], [9.102, 10.183, 6.575], [2.8, 1.732, 5.24], [9.939, 0.973, 8.804], [10.033, 8.927, 22.976], [6.144, 5.755, 17.544], [3.725, 6.64, 13.138], [6.533, 3.68, 22.979], [8.356, 0.915, 19.368], [1.286, 4.973, 23.35], [3.033, 2.204, 21.589], [10.099, 5.126, 16.15], [10.031, 10.179, 21.393], [3.033, 3.678, 22.976], [2.962, 10.107, 19.269], [9.998, 5.173, 19.314], [4.71, 3.33, 17.179], [8.658, 4.608, 14.66], [8.283, 2.534, 23.403], [3.033, 7.455, 21.591], [6.534, 7.454, 21.59], [8.281, 10.223, 23.351], [8.283, 6.342, 21.878], [1.563, 5.413, 14.241], [10.034, 7.457, 21.587], [1.282, 2.532, 23.401], [9.967, 9.847, 19.292], [1.234, 11.175, 19.729], [8.301, 8.885, 19.861], [2.053, 4.711, 16.004], [3.033, 8.928, 22.978], [4.783, 2.532, 23.402], [4.937, 0.986, 19.727], [-0.181, 6.828, 17.972], [10.032, 2.206, 21.59], [3.575, 0.77, 17.693], [1.102, 1.459, 14.162], [4.784, 7.782, 23.403], [4.799, 7.348, 17.967], [6.532, 10.178, 21.394], [10.032, 4.929, 21.396], [3.745, 4.269, 14.92], [6.661, 9.859, 19.358], [3.228, 4.714, 12.987], [6.534, 8.927, 22.978], [4.886, 6.176, 19.66], [9.409, 6.073, 13.698], [4.779, 4.973, 23.351], [8.28, 4.974, 23.353], [1.823, 3.272, 12.147], [6.533, 2.205, 21.591], [3.162, 8.65, 17.523], [8.285, 7.782, 23.403], [4.783, 1.092, 21.878], [9.068, 9.495, 17.432], [7.514, 3.766, 16.318], [3.033, 4.928, 21.393], [8.159, 2.349, 17.768], [6.441, 4.928, 19.323], [1.282, 1.092, 21.875], [6.608, 3.004, 18.845], [4.783, 6.342, 21.878], [4.782, 10.222, 23.351], [8.282, 1.093, 21.878], [6.533, 4.927, 21.395], [4.809, 8.88, 19.404], [2.999, 10.05, 16.097], [1.281, 10.223, 23.349], [4.792, 10.664, 15.33], [1.246, 6.037, 19.798], [3.033, 10.177, 21.393], [10.033, 3.678, 22.979], [5.59, 4.615, 15.97], [1.282, 6.343, 21.878], [1.282, 7.782, 23.403], [6.699, 4.94, 14.074], [9.558, 3.449, 18.536], [7.081, 1.466, 14.796], [2.535, 6.053, 17.425], [4.985, 1.862, 18.134], [6.425, 0.864, 17.312], [4.691, 7.878, 14.129], [0.037, 2.969, 10.382], [9.016, 2.956, 13.706], [9.144, 10.525, 11.658], [5.778, 7.945, 11.047], [1.287, 2.929, 16.333], [9.033, 10.797, 13.382], [1.551, 7.145, 18.442], [1.272, 8.737, 19.163], [0.472, 6.804, 13.877], [4.803, 6.726, 15.786], [1.84, 7.466, 11.063], [1.548, 1.485, 12.503], [8.19, 5.862, 19.685], [4.594, 8.932, 12.026], [5.002, 4.429, 12.212]]}, "run_times": ["melt and quench of 2 cells with the learned potential PET-MAD, 64 runs (165 atoms): 1,908 to 4,987 s each on 4 vCPUs (AMD EPYC, Intel Xeon).", "r²SCAN relaxation, 128 runs (165 atoms): 108 to 736 s each on 16 vCPUs (AMD EPYC, Intel Xeon).", "HSE06 single point, 4 runs (165 atoms): 373 to 729 s each on 16 vCPUs (AMD EPYC, Intel Xeon)."]}